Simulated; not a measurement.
{"formula": "MnZn2", "space_group": "P-62m", "property": "Bader charges", "method": {"name": "r²SCAN, with Bader's analysis of the density", "program": "our DFT code", "known_error": "In our tests on over 100 crystals, our DFT code's and VASP's mean charges of an element differed by 0.01 e in the median, and by about 0.3 e at most, in perchlorates, where our DFT code's match a calculation with all the electrons."}, "notes": ["Sites are numbered by element in the order of the structure's list, and are given only where an element's atoms differ by 0.05 e or more.", "A Bader charge is not an oxidation state: in a salt it's usually smaller, and in an alloy it also counts how the atoms share the space.", "Our own script averages the atoms' charges, and gives any maximum of the density on a bond between two like atoms of a non-metal or metalloid to those atoms.", "Electrons between the atoms, as in an electride, count as an atom's unless the density has a maximum there.", "The remaining notes are on the crystal's structure and ground state.", "A non-collinear magnetic order, of which none was calculated, may be lower.", "r²SCAN can give a metal moments that are too large, or that the real one lacks, and can choose the wrong order.", "r²SCAN's large moments on Mn made several metals' volumes over 5% too large in our tests."], "caution": "The crystal's structure or ground state is in some doubt; see the notes after the results.", "values": {"mean_charges_e": {"Mn": 0.42, "Zn": -0.21}, "charges_of_unlike_sites_e": {"Zn1": -0.21, "Zn2": -0.3, "Zn3": -0.15}, "mean_basin_volumes_Å3": {"Mn": 13.3, "Zn": 14.6}}, "structure": {"cell": {"a": 7.32, "c": 2.743}, "sites": [["Mn", "3f", 0.3577, 0, 0], ["Zn", "1a", 0, 0, 0], ["Zn", "2d", "1/3", "2/3", 0.5], ["Zn", "3g", 0.692, 0, 0.5]], "relaxed_in": "r²SCAN", "starting_structure": "a calculated one from the Alexandria database"}, "ground_state": {"method": "r²SCAN", "program": "our DFT code", "energy_above_hull_meV_per_atom": 5, "magnetic_order": "antiferromagnetic"}, "notes_on_the_results": {"notes": ["The remaining notes are on the crystal's structure and ground state.", "Another structure of this formula, one built by analogy with a form of MnBe₂, in space group P6_3/mmc, lies 5 meV per atom below the crystal.", "Against the structure on which the magnetic orders were first compared, the lowest one's relaxation strains the crystal by up to 1.8% and shifts atoms by up to 0.06 Å."]}, "run_times": {"this_property": ["Our DFT code, r²SCAN single point with Bader charges (18 atoms, 432 k-points, spin-polarised): 65 s on 16 vCPUs (AMD EPYC)."]}}